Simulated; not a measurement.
{"defect": "Si in place of Ga", "passivant": "H", "place": "2.1 Å into the amorphous InGaZnO₄ from interface 1, amorphous InGaZnO₄ under amorphous Al₂O₃", "stack": "amorphous Al₂O₃ on amorphous InGaZnO₄", "series": ["H beside an impurity on one Ga site of amorphous InGaZnO₄ (at Ga3) in a stack of amorphous Al₂O₃ on amorphous InGaZnO₄, by the impurity"], "model": "The clean cell has 270 atoms and is 11.0 × 11.0 Å in the plane. It repeats 14 Å of amorphous InGaZnO₄ and 11 Å of amorphous Al₂O₃, with no vacuum. The periodic stack has 14 Å of amorphous InGaZnO₄ and 11 Å of amorphous Al₂O₃, with two abrupt interfaces and no hydrogen. Both glasses were melted and quenched together, with walls to keep their cations from mixing, on the learned potential NEP89, and then annealed on the learned potential PET-MAD, while a restraint kept the layers from polarising along the normal. This one was chosen from 8 that r²SCAN relaxed, by their energies, gaps, built-in fields and odd coordinations. r²SCAN aged it by keeping whichever of 630 local disturbances lowered it, and relaxed its atoms and its period at a fixed area. The disorder of so small a cell leaves a built-in field of about 0.4 V/nm in the amorphous InGaZnO₄, in r²SCAN. It is one model of many possible local structures.", "method": "Plane-wave PAW DFT in our DFT code, with waves that fade out about a cutoff of 510 eV and end at 561, the one k-point (¼, ¼, ¼) and 0.01 eV of Gaussian smearing. The meta-GGA r²SCAN and the screened hybrid HSE06 each relaxed all the atoms, at a fixed lattice. The learned potential PET-MAD, which knows no charge, relaxed 42 starts of the bare defect and 84 with the passivant, and proposed their forms. Rough neutral single points, and then the relaxed states' orbitals, suggested which charges could be stable with the Fermi level between about 0.0 and 2.9 eV on HSE06's scale below. No charge past ±4 was tried, nor past ±2 in a cell that differs from the clean one only by an O atom or an added H. r²SCAN relaxed the likeliest forms, and any that were built by rule, with the charge +1 or 0 when bare and +2 or 0 with the passivant. In each charge that the bare defect or the passivated one held, it also relaxed any new form among the lowest two that another learned potential found from those forms and 32 or more distortions. For the bare and the passivated defect that search had two rounds, whose starts and forms are counted together, repeats included. The second had more and other distortions, and handed up to twice as many forms to r²SCAN. HSE06 relaxed the lowest of them, and further starts. Each charge's lowest state was then solved again with a free spin and a search for lower electronic states. A charge counts only if it stays at the defect, and its periodic images are removed by this study's own solution of Komsa and Pasquarello's model for layered dielectrics. The single points are only of the charges that HSE06 holds. So small a cell can't show a shallow level. A layer's band edges are calculated apart, in the same functional on a k-mesh, and lined up by the potential at its inner atoms. They are the bulk material's, and lack a thin layer's confinement, though a monolayer's are those of the lone sheet. A crystal's have r²SCAN's shift from spin–orbit coupling, which nothing else has, and a glass's lie in the tails of its bands. No energy has vibrations or temperature.", "known_errors": "Against 10 measured activation energies of H₂'s reaction with dangling bonds and of the H's loss, with zero-point terms, HSE06 was 0.35 eV off on average (16% of their size). That missed our marks, but beat predicting no change between like cases. The others' mean misses were: HISS 0.36 eV (17%), r²SCAN 0.39 eV (18%). At the Si and Ge of a channel, its barriers counted from H₂ in the gas were on average 0.33 eV too low (21%), and its energies to free an H atom 0.48 eV too high (18%). Some of the measured barriers count from H₂ dissolved in the oxide, which could move that first error by 0.1 eV (6%) either way. Those are all in Si, SiGe, SiC or SiO₂, and no other material's, passivant's or step's energy was checked. r²SCAN's anharmonic X–H stretches were on average 2.6% from 12 measured ones, some of them on free surfaces. That failed our check, as it did no better between like cases than predicting no change. Against 10 measured levels of dangling bonds at Si and SiC under SiO₂, HSE06 was 0.58 eV off on average (28% of the gap). That failed our check, as it did no better between like cases than predicting no change. On Si its +1/0 levels were on average 0.31 eV too low (28%), and its 0/−1 levels 0.13 eV too high (12%). On SiC those of a C adatom over a second-layer C, which may not be the measured centre, were 2.01 eV too high (62%). Against 46 measured levels of main-group defects in bulk crystals, placed in the middle of such stacks' channels, HSE06 gave a value for 43, and was 0.13 eV off on average (7% of the gap). That missed our marks, but beat predicting no change between like cases. Against 24 measured levels of transition metals placed likewise, HSE06 was 0.18 eV off on average (13% of the gap). That passed our check. Against 9 measured levels in insulators, which are less surely assigned, HSE06 gave a value for 7, and was 0.54 eV off on average (8% of the insulator's calculated gap), mostly too low. That missed our marks, but beat predicting no change between like cases. Against 36 measured valence offsets at insulators, HSE06 was 0.73 eV off on average (36% of their size), mostly too low. That missed our marks, but beat predicting no change between like cases. HSE06's isotropic hyperfine couplings were a median of 22% from 9 measured ones. That missed our marks, but beat predicting no change between like cases. This stack's HSE06 barrier for holes from amorphous InGaZnO₄ into amorphous Al₂O₃, as a mean over its interfaces, is 1.21 eV (127%) under one laboratory's measurement, and has the opposite sign, so which side's band edge is the higher is probably wrong here. A 4×4 k-mesh moved r²SCAN's formation energies of seven defects by up to 0.03 eV (about 1%) in a stack on Si that is 12 Å wide, and a Si vacancy's by 0.18 eV (about 5%) in one of 11 Å. The search for forms had one round unless the method says two, and it can miss a lower one, above all in a glass. After one round, a harder search put some charge over 0.1 eV lower in r²SCAN in 18 of 70 random defects, by 0.55 eV on average (19% of those formation energies) and up to 1.3. After two, a third round did so in 8 of 50 others, by 0.47 eV on average (23% of those formation energies) and up to 1.0. A state with fewer than two unpaired electrons had our DFT code's light search for lower electronic states, and its standard one lowered none of 180 such states. In 139 defects, VASP's r²SCAN levels on the same structures differed by 0.02 eV on average (0.8% of the first layer's HSE06 gap). In 73 cases drawn at random, a wider search from another seed found a passivated form over 0.1 eV lower in r²SCAN for 21, by up to 3.44 eV (74% of its binding energy). In 69 cases, VASP's r²SCAN binding energy on the same structures differed by 0.03 eV on average (0.5%).", "notes": ["The lone interstitial: In HSE06's charge +1 it brings the new bonds Ga18–O129, In24–O110, In24–O231, In37–O72, In37–O218, In39–O117, Zn41–O258, Zn43–O85, Zn44–O104 and O90–H271. In HSE06's charge +1 the stack has rebonded well beyond the defect, and an atom over 5 Å away has moved by over 1 Å. Its energy and levels include that rearrangement.", "In HSE06 the valence band of amorphous Al₂O₃ reaches into the gap of amorphous InGaZnO₄, to 0.41 eV, so a level or a Fermi level under that lies in that band.", "Bare: None of the other charges that were tried gave HSE06 a deep level in that range. This cell can't show a shallow level.", "With the passivant: Other charges were tried only in r²SCAN, which gave none that HSE06 took up. This cell can't show a shallow level."], "conventions": "Edges, levels and orbitals count from each functional's own valence edge of amorphous InGaZnO₄, where that layer comes nearest to the bare defect, though a lone interstitial inside that layer counts from the edge at its own place. A built-in field makes that edge vary with depth, which moves any energy that changes the charge. A binding energy is what it takes to remove the passivant, and a reaction energy is negative where passivation gives energy off. An energy at an edge or at mid-gap has the Fermi level there in amorphous InGaZnO₄, and each defect in its lowest held charge. Atoms keep their numbers in the clean stack, added ones follow those, and z runs across the layers. Each near atom is at its periodic image nearest the defect, so a bond may cross the cell's edge. An IAO charge is an atom's charge in our DFT code's intrinsic atomic orbitals.", "band_edges_eV": {"HSE06": {"amorphous InGaZnO₄": {"valence": 0.0, "conduction": 2.62}, "amorphous Al₂O₃": {"valence": 0.41, "conduction": 5.85}}, "HISS": {"amorphous InGaZnO₄": {"valence": 0.0, "conduction": 3.55}, "amorphous Al₂O₃": {"valence": 0.34, "conduction": 6.85}}, "TASK": {"amorphous InGaZnO₄": {"valence": 0.0, "conduction": 2.47}, "amorphous Al₂O₃": {"valence": 0.31, "conduction": 6.43}}, "r²SCAN": {"amorphous InGaZnO₄": {"valence": 0.0, "conduction": 1.51}, "amorphous Al₂O₃": {"valence": 0.38, "conduction": 4.75}}}, "binding_energy_eV": {"against a free H atom": {"at the valence edge": {"HSE06": 6.03, "HISS": 6.72, "r²SCAN": 5.17}, "at mid-gap": {"HSE06": 4.72, "HISS": 4.94, "r²SCAN": 4.42}, "at the conduction edge": {"HSE06": 3.41, "HISS": 3.17, "r²SCAN": 3.66}}}, "reaction_energy_at_mid-gap_eV": {"exchanging atoms with H₂ molecules": {"HSE06": -2.45, "HISS": -2.68}}, "effect on the gap of amorphous InGaZnO₄": {"bare, it has the charge +1 across the gap, as a fixed charge or an ionised donor; with the passivant, it has the charge +2 across the gap, as a fixed charge or an ionised donor": ["HSE06", "HISS", "r²SCAN"]}, "lowest_held_charges_as_the_Fermi_level_rises_through_that_gap": {"bare": {"HSE06": ["+1"], "HISS": ["+1"], "TASK": ["+1"], "r²SCAN": ["+1"]}, "passivated": {"HSE06": ["+2"], "HISS": ["+2"], "r²SCAN": ["+2"]}}, "charge_transition_levels_eV": {"bare": "No deep level was found.", "passivated": "No deep level was found."}, "agreement_of_the_functionals": {"spread_of_the_binding_energy_at_mid-gap": "0.52 eV, or 11% of HSE06's binding energy", "all_give_the_reaction_with_the_elements_one_sign": true, "all_give_one_effect_on_the_gap": true}, "bare_at_mid-gap_in_HSE06": [{"charge": "+1", "net_spin_moment_mu_B": 0, "atoms": [{"atom": "Si271", "bonds_angstrom": {"O268": 1.618, "O103": 1.686, "O138": 1.712, "O266": 1.829, "O74": 1.855}, "iao_charge": 1.64}, {"atom": "Ga12", "bonds_angstrom": {"O74": 1.842, "O83": 1.859, "O119": 1.884, "O259": 1.908}, "bond_angles_degrees": [82.7, 95.0, 110.8, 111.9, 116.9, 128.9], "iao_charge": 1.12, "iao_charge_in_the_clean_stack": 1.11}, {"atom": "O268", "bonds_angstrom": {"Si271": 1.618, "Al180": 1.87}, "bond_angles_degrees": [143.9], "iao_charge": -0.93, "iao_charge_in_the_clean_stack": -0.85}, {"atom": "In40", "bonds_angstrom": {"O90": 2.097, "O130": 2.105, "O105": 2.125, "O246": 2.16, "O78": 2.171}, "iao_charge": 1.29, "iao_charge_in_the_clean_stack": 1.29}, {"atom": "O103", "bonds_angstrom": {"Si271": 1.686, "Ga6": 1.925, "Zn41": 1.94}, "bond_angles_degrees": [99.5, 122.3, 127.9], "iao_charge": -0.93, "iao_charge_in_the_clean_stack": -0.89}], "new_bonds_angstrom": {"O74–Si271": 1.86, "O103–Si271": 1.69, "O138–Si271": 1.71, "O266–Si271": 1.83, "O268–Si271": 1.62}, "broken_bonds_angstrom": {"Ga12–O268": 2.37, "In40–O103": 3.0}, "largest_move_of_a_host_atom_angstrom": {"within 5 Å": 0.4, "beyond": 0.12}, "included_correction_for_periodic_images_eV": 0.07}], "passivated_in_HSE06": [{"charge": "+2", "net_spin_moment_mu_B": 0, "atoms": [{"atom": "Si271", "bonds_angstrom": {"O266": 1.605, "O268": 1.628, "O138": 1.638, "O103": 1.677}, "bond_angles_degrees": [103.2, 106.1, 106.8, 112.2, 114.1, 114.5], "iao_charge": 1.67}, {"atom": "H272", "bonds_angstrom": {"O74": 0.981}, "iao_charge": 0.37}, {"atom": "Ga6", "bonds_angstrom": {"O224": 1.814, "O85": 1.864, "O103": 1.885, "O258": 1.937}, "bond_angles_degrees": [85.7, 93.8, 105.0, 119.6, 124.2, 126.5], "iao_charge": 1.09, "iao_charge_in_the_clean_stack": 1.07}, {"atom": "O266", "bonds_angstrom": {"Si271": 1.605, "Zn47": 2.046, "Zn59": 2.131}, "bond_angles_degrees": [100.8, 119.3, 138.4], "iao_charge": -1.09, "iao_charge_in_the_clean_stack": -1.01}, {"atom": "Ga14", "bonds_angstrom": {"O84": 1.803, "O264": 1.827, "O260": 1.928, "O115": 1.998}, "bond_angles_degrees": [81.6, 97.2, 107.0, 113.6, 120.6, 130.7], "iao_charge": 1.12, "iao_charge_in_the_clean_stack": 1.07}, {"atom": "O138", "bonds_angstrom": {"Si271": 1.638, "Zn44": 1.995, "In38": 2.17}, "bond_angles_degrees": [111.6, 115.7, 126.6], "iao_charge": -0.98, "iao_charge_in_the_clean_stack": -0.88}, {"atom": "In40", "bonds_angstrom": {"O90": 2.095, "O130": 2.101, "O105": 2.125, "O78": 2.177, "O246": 2.186}, "iao_charge": 1.3, "iao_charge_in_the_clean_stack": 1.29}, {"atom": "O103", "bonds_angstrom": {"Si271": 1.677, "Ga6": 1.885, "Zn41": 2.053}, "bond_angles_degrees": [110.1, 112.0, 125.3], "iao_charge": -0.92, "iao_charge_in_the_clean_stack": -0.89}], "new_bonds_angstrom": {"Ga6–O258": 1.94, "Ga14–O115": 2.0, "O74–H272": 0.98, "O103–Si271": 1.68, "O138–Si271": 1.64, "Al146–O213": 2.11, "O266–Si271": 1.61, "O268–Si271": 1.63}, "broken_bonds_angstrom": {"Ga6–O266": 2.89, "Ga14–O138": 3.31, "In40–O103": 3.01}, "largest_move_of_a_host_atom_angstrom": {"within 5 Å": 0.83, "beyond": 0.22}, "included_correction_for_periodic_images_eV": 0.17, "near_atoms_angstrom": {"O74": [-0.49, 0.96, -0.02], "Zn44": [1.46, 1.06, 0.48], "O138": [1.73, -0.67, -0.47], "O268": [-0.22, -1.48, 1.23], "Ga12": [-1.48, 0.11, 1.33], "H272": [-0.75, 1.9, 0.0], "Si271": [0.75, -1.9, 0.0], "O103": [-0.23, -2.51, -1.22], "Zn41": [-1.48, -1.39, -2.4], "Ga10": [0.09, 1.19, -2.96], "O81": [-1.8, 0.74, -2.65], "O193": [1.59, 2.98, 0.23], "O83": [-2.27, 1.73, 1.93], "O264": [2.58, 0.99, 2.15], "O266": [1.79, -3.08, 0.36], "In38": [2.42, -0.93, -2.51], "O253": [-1.6, 3.41, -0.31], "Zn53": [-2.11, 2.54, -1.98], "O90": [-3.2, -1.55], "O260": [1.95, -1.5, 3.3], "Ga14": [3.4, -0.62, 2.39], "Ga8": [-2.86, 3.24, 1.04], "Ga6": [0.69, -3.82, -2.21], "Zn47": [0.58, -4.34, 1.42], "O224": [2.19, -2.98, -2.8], "In40": [-2.84, -3.77, -0.37], "Zn59": [3.87, -2.77, 0.02], "O246": [-1.04, -4.66, 0.49], "O84": [4.58, -1.24, 1.18], "O105": [-3.48, -3.4, 1.62], "O85": [0.63, 5.4, -1.67], "O78": [-2.19, -5.05, -2.0], "O258": [0.22, -4.48, -3.96], "O115": [4.26, -0.81, 4.19], "O130": [-3.85, -5.48, 0.31]}}], "hydrogen's_vibrations_in_r²SCAN": {"charge": "+2", "stretches_with_only_that_bond's_atoms_moving_per_cm": [{"bond": "O74–H272", "length_angstrom": 0.987, "with_H": {"harmonic": 3289, "anharmonic_fundamental": 2973}, "with_D": {"harmonic": 2395, "anharmonic_fundamental": 2229}}], "harmonic_modes_of_its_H_with_all_other_atoms_held_per_cm": [956, 1118, 3193], "their_zero_point_energy_eV": {"H": 0.327, "D": 0.231}}, "higher_forms_with_the_passivant": {"charge +2": {"r²SCAN": [{"eV_higher": 0.58, "net_spin_moment_mu_B": 0, "new_bonds_angstrom": {"Ga6–O258": 1.93, "Ga14–O115": 2.01, "O74–H272": 0.96, "O103–Si271": 1.68, "O138–Si271": 1.64, "Al146–O213": 2.12, "O266–Si271": 1.6, "O268–Si271": 1.63}, "broken_bonds_angstrom": {"Ga6–O266": 2.89, "Ga14–O138": 3.27, "In40–O103": 3.01}}, {"eV_higher": 0.7, "net_spin_moment_mu_B": 0, "new_bonds_angstrom": {"In31–O106": 2.21, "In40–O206": 2.3, "Zn47–O268": 2.19, "O74–Si271": 1.85, "O103–Si271": 1.69, "O138–Si271": 1.72, "O246–H272": 0.98, "O266–Si271": 1.85, "O268–Si271": 1.61}, "broken_bonds_angstrom": {"Ga12–O268": 2.56, "In31–O206": 2.78, "In40–O103": 3.77, "In40–O246": 3.34}}, {"eV_higher": 1.17, "net_spin_moment_mu_B": 0, "new_bonds_angstrom": {"Ga1–O265": 1.94, "O74–Si271": 1.97, "O81–H272": 1.04, "O103–Si271": 1.69, "O138–Si271": 1.73, "O266–Si271": 1.75, "O268–Si271": 1.62}, "broken_bonds_angstrom": {"Ga1–O81": 3.15, "In40–O103": 2.97, "Zn59–O266": 2.75}}, {"eV_higher": 1.32, "net_spin_moment_mu_B": 0, "new_bonds_angstrom": {"Ga6–O258": 2.06, "In31–O106": 2.25, "In40–O206": 2.4, "Zn47–O240": 2.0, "O74–H272": 0.98, "O103–Si271": 1.65, "O246–Si271": 1.71, "O266–Si271": 1.63, "O268–Si271": 1.61}, "broken_bonds_angstrom": {"In31–O206": 2.72, "In40–O103": 3.43, "In40–O246": 3.35, "Zn47–O266": 3.15}}, {"eV_higher": 1.48, "net_spin_moment_mu_B": 0, "new_bonds_angstrom": {"Ga14–O115": 1.97, "Zn47–O268": 2.2, "O74–Si271": 1.83, "O103–Si271": 1.68, "O138–Si271": 1.82, "O138–H272": 0.99, "Al146–O213": 2.1, "O266–Si271": 1.77, "O268–Si271": 1.62}, "broken_bonds_angstrom": {"Ga12–O268": 2.5, "Ga14–O138": 3.11, "In40–O103": 3.02}}, {"eV_higher": 1.52, "net_spin_moment_mu_B": 0, "new_bonds_angstrom": {"Ga6–O258": 2.2, "O74–Si271": 1.84, "O103–Si271": 1.68, "O138–Si271": 1.7, "Al146–O213": 2.2, "O266–Si271": 1.77, "O268–Si271": 1.71, "O268–H272": 0.99}, "broken_bonds_angstrom": {"Ga12–O268": 2.4, "In38–O138": 2.68, "In40–O103": 3.07}}]}}, "run_times": ["r²SCAN relaxation in our DFT code, 54 runs (270 to 271 atoms): 71 to 444 s each on 16 vCPUs (AMD EPYC, Intel Xeon).", "search of the defect's forms with the learned potential PET-MAD, 6 runs (270 to 271 atoms): 183 to 673 s each on 16 vCPUs (AMD EPYC, Intel Xeon).", "r²SCAN single point with a search for lower states in our DFT code, 6 runs (270 to 271 atoms): 125 to 203 s each on 16 vCPUs (AMD EPYC).", "r²SCAN rough single points on the proposed forms in our DFT code, 17 runs (270 to 271 atoms): 83 to 347 s each on 16 vCPUs (AMD EPYC, Intel Xeon).", "relaxations with a learned potential, and not DFT, 11 runs (270 to 271 atoms): 8 to 23 s each on one shared H100.", "HSE06 relaxation in our DFT code, 7 runs (270 to 271 atoms): 17 to 95 s each on one H200.", "HSE06 single point with a search for lower states in our DFT code, 5 runs (270 to 271 atoms): 35 to 44 s each on one H200.", "HISS single point with a search for lower states in our DFT code, 2 runs (270 to 271 atoms): 56 to 57 s each on one H200.", "HISS single point with a search for lower states in our DFT code (270 atoms): 63 s on one H100.", "TASK single point with a search for lower states in our DFT code, 2 runs (270 atoms): 129 to 196 s each on 16 vCPUs (AMD EPYC).", "r²SCAN displacements of hydrogen in our DFT code (271 atoms): 663 s on 16 vCPUs (Intel Xeon)."]}